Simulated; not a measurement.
{"material": "amorphous Y₀.₆Ho₀.₄O₁.₅ on 4H-SiC", "family": "amorphous insulators on GaN and silicon carbide", "design": {"channel": "4H-SiC", "host": "Y", "guest": "Ho", "share": 0.4, "nitrogen": 0}, "what": "one cell of amorphous Y₀.₆Ho₀.₄O₁.₅", "formula": "Ho16Y24O60", "method": "Quenched from the melt with the learned potential PET-MAD, which also gave the vibrations, and relaxed with its cell in r²SCAN (our DFT code). The gap with vibrations is from one snapshot, so its difference from the gap at rest is noisy. A gap is at Γ. It passes over one filled level for every 20 anions, and up to as many empty ones that are spread over fewer than ten atoms. The optical permittivity is from r²SCAN in VASP.", "check_against_measurements": {"summary": "Barriers for holes were compared with 18 photoemission values from three groups, mostly of simple oxides on GaN. A change of insulator within one group's values was 0.63 eV off, against 1.03 eV for predicting no change, but among the metal oxides alone it was hardly better than predicting no change. Barriers for electrons failed the same check (1.6 eV off, no better than no change), and oxynitrides, the interface's own dipole and the other properties are unchecked.", "properties": {"barrier for holes": {"bar": "missed, with an error in a change of 0.63 eV, where 0.5 was allowed and predicting no change gives 1.03", "least_change_taken_as_resolved": "0.65 eV"}}, "failed": {"barrier for electrons": "an error in a change of 1.63 eV, against a bar of 0.50 and 1.60 for predicting no change"}}, "known_limit": "Against 12 measured cases on GaN and SiC, ten of this method's conduction edges were within about 0.8 eV, as often high as low. MgO's was about 3 eV too low, and that of an oxide of Al and Ti 1.5 eV too high. So a change in the barrier for electrons between insulators was no better than predicting none. Where our DFT code holds a lanthanide's 4f shell in the core, it uses pslibrary's PAW files with an added f projector. That projector was set by agreement with VASP, so a repeat in VASP isn't wholly independent.", "caveats": ["The learned potential treated Ho as Y. DFT has Ho with its 4f shell in the core, so the edges leave out any 4f levels.", "By our own rule, a cell is partly crystallised if its cations' strongest Bragg peak is over half a perfect crystal's. Glassy ones have 0.15 to 0.4 of it, and some lie between.", "The hybrid's gaps of these glasses can miss those of real films by about 2 eV either way. Silica's is 9.9 eV against a measured 8.9 (Afanas'ev and Stesmans, 2000), and MgO's barriers on GaN are 2.3 eV for holes and 0.1 for electrons, against a measured 1.2 and 2.8 (Supardan and colleagues, 2019)."], "quench_ps": 14.1, "partly_crystallised": false, "density_g_cm3": 6.516, "optical_permittivity_zz": 3.833, "gap_ev": {"r2scan": 3.958, "hse06": 4.913, "dielectric_dependent_pbe0": 5.743, "dielectric_dependent_pbe0_with_vibrations": 5.614}, "cations": {"Ho": {"anions_around": 6.0, "median_bond_angstrom": 2.256}, "Y": {"anions_around": 6.25, "median_bond_angstrom": 2.292}}, "largest_force_left_ev_angstrom": 0.055, "structure_from_learned_potential": {"lattice_angstrom": [[11.395, 0.0, 0.0], [0.0, 11.395, 0.0], [0.0, 0.0, 11.395]], "sites_fractional": [["Ho", 0.6868, 0.4119, 0.3237], ["Ho", 0.6746, 0.6176, 0.5278], ["Ho", 0.3057, 0.2449, 0.7643], ["Y", 0.074, 0.6981, 0.1188], ["Y", 0.5496, 0.6779, 0.1592], ["O", 0.9562, 0.2098, 0.706], ["O", 0.2038, 0.8366, 0.9853], ["Ho", 0.7921, 0.8041, 0.3087], ["O", 0.2536, 0.2338, 0.3341], ["O", 0.1485, 0.7146, 0.4698], ["O", 0.4123, 0.9936, 0.2901], ["O", 0.1472, 0.9019, 0.7341], ["O", 0.3907, 0.8164, 0.7811], ["Ho", 0.5237, 0.0692, 0.959], ["O", 0.0872, 0.4757, 0.3382], ["O", 0.5558, 0.4396, 0.4704], ["O", 0.3092, 0.46, 0.4454], ["O", 0.0361, 0.4553, 0.5858], ["Y", 0.5044, 0.835, 0.4113], ["O", 0.6325, 0.6954, 0.3603], ["Y", 0.0771, 0.5409, 0.7572], ["O", 0.7163, 0.7661, 0.1392], ["Ho", 0.7396, 0.2437, 0.073], ["O", 0.159, 0.1253, 0.831], ["Y", 0.2733, 0.9692, 0.8655], ["O", 0.5244, 0.4968, 0.2217], ["Y", 0.3113, 0.6765, 0.9214], ["Y", 0.9842, 0.6041, 0.4498], ["O", 0.4017, 0.9338, 0.5451], ["O", 0.619, 0.9272, 0.8648], ["O", 0.8125, 0.4911, 0.4593], ["O", 0.4541, 0.346, 0.6924], ["O", 0.2606, 0.5991, 0.1045], ["Y", 0.6078, 0.407, 0.8069], ["O", 0.9532, 0.8598, 0.0431], ["Y", 0.5757, 0.713, 0.8293], ["Y", 0.0811, 0.8747, 0.3547], ["Y", 0.5777, 0.0903, 0.2755], ["O", 0.084, 0.2561, 0.088], ["O", 0.6946, 0.4206, 0.9782], ["Y", 0.4073, 0.5216, 0.6041], ["O", 0.0113, 0.5088, 0.105], ["O", 0.8663, 0.1804, 0.2135], ["O", 0.3991, 0.6891, 0.5016], ["O", 0.6472, 0.0871, 0.6476], ["Ho", 0.2452, 0.1683, 0.1532], ["Ho", 0.2644, 0.7911, 0.612], ["Y", 0.5263, 0.9506, 0.6905], ["O", 0.8073, 0.4138, 0.1752], ["O", 0.749, 0.6916, 0.9073], ["Y", 0.3152, 0.0811, 0.4465], ["O", 0.4769, 0.1926, 0.4206], ["O", 0.8662, 0.1556, 0.9494], ["Ho", 0.081, 0.0664, 0.6444], ["O", 0.9176, 0.9591, 0.2942], ["O", 0.5505, 0.2535, 0.9358], ["O", 0.837, 0.7299, 0.4893], ["O", 0.3509, 0.0489, 0.0388], ["O", 0.7326, 0.2514, 0.4379], ["Y", 0.2769, 0.6336, 0.3434], ["Y", 0.8764, 0.3428, 0.5734], ["Y", 0.3247, 0.8772, 0.1465], ["O", 0.3319, 0.3419, 0.1262], ["O", 0.4794, 0.5507, 0.9278], ["O", 0.4124, 0.0813, 0.7899], ["O", 0.4532, 0.7809, 0.0232], ["Ho", 0.8493, 0.1, 0.4053], ["Y", 0.0293, 0.8147, 0.8612], ["Y", 0.1518, 0.3441, 0.4687], ["Y", 0.1794, 0.4427, 0.0413], ["O", 0.162, 0.9741, 0.4944], ["O", 0.8973, 0.01, 0.5793], ["O", 0.192, 0.7788, 0.2418], ["O", 0.9741, 0.7047, 0.71], ["O", 0.9828, 0.2485, 0.4322], ["O", 0.8721, 0.9287, 0.8156], ["O", 0.1895, 0.3792, 0.8559], ["O", 0.9658, 0.7154, 0.2859], ["O", 0.228, 0.2011, 0.5935], ["Ho", 0.0199, 0.2614, 0.8824], ["Ho", 0.8385, 0.8332, 0.6468], ["Ho", 0.7617, 0.8722, 0.987], ["Y", 0.9721, 0.0437, 0.1271], ["O", 0.7264, 0.3133, 0.6944], ["O", 0.2652, 0.6107, 0.7161], ["O", 0.4167, 0.7518, 0.2676], ["O", 0.5799, 0.5667, 0.6967], ["O", 0.6742, 0.9613, 0.3741], ["O", 0.9405, 0.4378, 0.8614], ["Ho", 0.5865, 0.2523, 0.5662], ["Ho", 0.4997, 0.4023, 0.0568], ["O", 0.1029, 0.6392, 0.9221], ["Ho", 0.4161, 0.3539, 0.327], ["Y", 0.9754, 0.3529, 0.2335], ["Y", 0.8024, 0.1056, 0.7564], ["Y", 0.8444, 0.5312, 0.9963], ["O", 0.6601, 0.0526, 0.0943], ["O", 0.5848, 0.2742, 0.2052], ["O", 0.644, 0.7923, 0.6435], ["O", 0.1439, 0.0133, 0.2051]]}, "structure_after_r2scan": {"lattice_angstrom": [[11.423, 0.505, 0.139], [0.505, 11.324, 0.095], [0.139, 0.095, 11.319]], "sites_fractional": [["Ho", 0.6845, 0.4633, 0.341], ["Ho", 0.6947, 0.6416, 0.5559], ["Ho", 0.3204, 0.2494, 0.7656], ["Y", 0.0604, 0.7009, 0.1233], ["Y", 0.5524, 0.6789, 0.128], ["O", 0.952, 0.1952, 0.7212], ["O", 0.1914, 0.8478, 0.9806], ["Ho", 0.7887, 0.8081, 0.3139], ["O", 0.2694, 0.2272, 0.3346], ["O", 0.143, 0.7088, 0.4746], ["O", 0.414, 0.9846, 0.28], ["O", 0.1489, 0.9087, 0.7326], ["O", 0.3885, 0.8089, 0.7704], ["Ho", 0.5126, 0.0863, 0.9529], ["O", 0.0686, 0.459, 0.3391], ["O", 0.5465, 0.4145, 0.4568], ["O", 0.3066, 0.458, 0.4317], ["O", 0.0429, 0.4513, 0.5918], ["Y", 0.5019, 0.8183, 0.39], ["O", 0.6492, 0.6659, 0.3702], ["Y", 0.0805, 0.5473, 0.7545], ["O", 0.657, 0.8329, 0.1699], ["Ho", 0.7458, 0.243, 0.0964], ["O", 0.1727, 0.1333, 0.8217], ["Y", 0.2813, 0.9666, 0.8579], ["O", 0.5282, 0.498, 0.2159], ["Y", 0.3021, 0.6741, 0.9152], ["Y", 0.986, 0.6024, 0.4558], ["O", 0.4257, 0.919, 0.543], ["O", 0.5999, 0.9215, 0.8741], ["O", 0.8154, 0.5018, 0.4866], ["O", 0.4571, 0.3422, 0.6712], ["O", 0.2494, 0.5992, 0.1108], ["Y", 0.5814, 0.4068, 0.8024], ["O", 0.9359, 0.852, 0.046], ["Y", 0.5607, 0.721, 0.8349], ["Y", 0.0704, 0.8756, 0.385], ["Y", 0.582, 0.0559, 0.2581], ["O", 0.0933, 0.2738, 0.0819], ["O", 0.6861, 0.3839, 0.9696], ["Y", 0.4084, 0.5189, 0.5835], ["O", 0.9937, 0.5132, 0.0938], ["O", 0.8841, 0.1871, 0.2254], ["O", 0.3951, 0.6865, 0.483], ["O", 0.6899, 0.069, 0.6467], ["Ho", 0.2478, 0.1729, 0.155], ["Ho", 0.2724, 0.7956, 0.6054], ["Y", 0.5475, 0.9567, 0.6793], ["O", 0.7916, 0.4208, 0.1771], ["O", 0.7059, 0.679, 0.9713], ["Y", 0.3352, 0.075, 0.4491], ["O", 0.5009, 0.171, 0.4173], ["O", 0.89, 0.1667, 0.9714], ["Ho", 0.0936, 0.077, 0.6311], ["O", 0.9076, 0.9564, 0.2911], ["O", 0.4781, 0.273, 0.9074], ["O", 0.8404, 0.7461, 0.4961], ["O", 0.3501, 0.0486, 0.033], ["O", 0.759, 0.273, 0.4491], ["Y", 0.2801, 0.6332, 0.3264], ["Y", 0.8828, 0.3438, 0.5931], ["Y", 0.3061, 0.8796, 0.1438], ["O", 0.3267, 0.3465, 0.1315], ["O", 0.4752, 0.5503, 0.9295], ["O", 0.4224, 0.0764, 0.7821], ["O", 0.4352, 0.7779, 0.008], ["Ho", 0.8722, 0.1144, 0.4103], ["Y", 0.0283, 0.8264, 0.8601], ["Y", 0.1611, 0.339, 0.4679], ["Y", 0.1758, 0.4478, 0.0361], ["O", 0.1932, 0.9609, 0.4914], ["O", 0.9502, 0.983, 0.5409], ["O", 0.1737, 0.7865, 0.2446], ["O", 0.9655, 0.7184, 0.7194], ["O", 0.0064, 0.2219, 0.4745], ["O", 0.8596, 0.9403, 0.8244], ["O", 0.1888, 0.3835, 0.8523], ["O", 0.9555, 0.7017, 0.2874], ["O", 0.245, 0.196, 0.592], ["Ho", 0.0332, 0.2628, 0.8833], ["Ho", 0.8433, 0.8644, 0.6438], ["Ho", 0.7435, 0.8764, 0.9969], ["Y", 0.9735, 0.0343, 0.1252], ["O", 0.7201, 0.3044, 0.7039], ["O", 0.2661, 0.6116, 0.7105], ["O", 0.4126, 0.7429, 0.2486], ["O", 0.5727, 0.5707, 0.691], ["O", 0.6592, 0.9432, 0.3936], ["O", 0.9358, 0.4395, 0.8454], ["Ho", 0.6046, 0.2455, 0.5563], ["Ho", 0.489, 0.3989, 0.0589], ["O", 0.1071, 0.6409, 0.9218], ["Ho", 0.4297, 0.337, 0.3232], ["Y", 0.9721, 0.3628, 0.2226], ["Y", 0.7985, 0.1299, 0.7958], ["Y", 0.8263, 0.5117, 0.991], ["O", 0.6784, 0.0621, 0.0603], ["O", 0.5679, 0.2486, 0.1846], ["O", 0.6658, 0.7918, 0.6748], ["O", 0.1438, 0.0253, 0.1977]]}, "run_times": ["r²SCAN and HSE06 on the channel's crystal in our DFT code (8 atoms): 8 s on 16 vCPUs (Intel Xeon).", "melt, quench and vibrations of the glass with PET-MAD, 6 runs (100 atoms): 1,568 to 2,231 s each on 4 vCPUs (AMD EPYC).", "r²SCAN relaxation of the glass in our DFT code, 6 runs (100 atoms): 233 to 641 s each on 16 vCPUs (Intel Xeon).", "levels of the glass in our DFT code, once with HSE06 and twice with dielectric-dependent PBE0, 6 runs (100 atoms): 333 to 576 s each on 16 vCPUs (Intel Xeon).", "melt and quench of the insulator on the channel with PET-MAD, 10 runs (275 atoms): 631 to 1,515 s each on 16 vCPUs (AMD EPYC, Intel Xeon).", "r²SCAN relaxation of the stack in our DFT code, 10 runs (371 atoms): 283 to 717 s each on 16 vCPUs (Intel Xeon)."]}